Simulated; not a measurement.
{"reaction": "SiH3(NCO) → SiH2 + HNCO", "what": "Reductive elimination of H–NCO from (isocyanato)silane, in the gas", "ligands": {"NCO": "isocyanato"}, "about": "Each species is calculated as one uncharged molecule in vacuum, in its lowest form found, whatever its form in a real solid, liquid or vapour. Molecules are chosen to fill series, and some have never been made.", "series": ["Reductive elimination of H–NCO from MH3(NCO), in the gas", "Reductive elimination of H–X from SiH3X, in the gas"], "method": {"program": "The DFT code, in Gaussian basis sets, with all electrons and scalar relativity (X2C).", "structures": "Shapes, conformers and spins were searched with the learned potential OrbMol-v2. The lowest few of each spin were then relaxed in PBE0-D3(BJ), which also gave the harmonic vibrations. That used x2c-TZVPPall on C and H, and the energies' basis on other atoms.", "energies": "Single points on those structures, each with a search for lower electronic states, in x2c-TZVPPall (quadruple zeta from K on) with added diffuse functions, and with no counterpoise correction. Open shells are unrestricted, and so is a singlet where that lowers it. Each species has the spin that is lowest in ωB97M-V, which is the main method. ωB97M(2) is a double hybrid.", "CCSD(T)": "On restricted Hartree–Fock orbitals, in x2c-TZVPPall, plus MP2's change on going to x2c-QZVPPall with added diffuse functions. Hf to Hg instead have cc-pwCVTZ-PP and cc-pwCVQZ-PP, with core potentials. The valence is correlated, with any shells just under it, and the rest is frozen. It isn't extrapolated to a complete basis.", "thermal_terms": "An ideal gas at 1 bar, of rigid rotors with PBE0-D3(BJ)'s unscaled harmonic vibrations. The entropy of modes under about 100 cm⁻¹ is damped by Grimme's formula. Only one conformer counts, so entropies and free energies of floppy molecules are rough. All the methods share these terms, and the spin–orbit shift.", "charges_and_bond_orders": "Intrinsic charges and spin populations come from the DFT code's own form of intrinsic atomic orbitals, and bond orders are Wiberg–Mayer indices in similar orbitals.", "spin_orbit_coupling": "Only degenerate radicals' first-order lowering is counted, from their PBE0 orbitals, or for a free atom from the DFT code's built-in PBE atom."}, "check_against_measurements": "This reaction counts as unchecked, as the check had too few cases like it. On 16 measured enthalpies of reductive elimination (of H2, CH4, SiH4 or a halogen, mostly from groups 13 and 14), ωB97M-V is off by a mean of 11 kJ/mol (3.7%), and passes the marks that were set beforehand.", "check_of_the_search": "Of 139 random reactions that were searched again, with 2.5 times the effort and other random starts, 0 of 263 species and 2 of 32 saddles came out over 4 kJ/mol lower. The largest fall in a barrier was 41 kJ/mol (13%). The reaction enthalpies moved by a mean of 0.1 kJ/mol (0.04%). That leaves out 1 whose repeat hadn't ended.", "products_less_reactants": {"enthalpy_at_298_K_kJ_per_mol": {"ωB97M-V": 304.2, "PBE0-D3(BJ)": 316.4, "r²SCAN-D4": 325.7, "ωB97M(2)": 310.3, "CCSD(T)": 307.1}, "agreement": "The 5 values agree on its sign. They span 21 kJ/mol, or 7% of ωB97M-V's.", "its_parts_kJ_per_mol": {"ωB97M-V electronic energy": 313.9, "spin–orbit shift": 0.0, "PBE0-D3(BJ) zero-point energy": -13.8, "heating to 298 K": 4.2}, "PBE0-D3(BJ)_entropy_at_298_K_J_per_mol_K": 142, "ωB97M-V_Gibbs_energy_at_1_bar_kJ_per_mol": {"298 K": 262, "500 K": 231, "700 K": 200}, "D3(BJ)_dispersion's_part_of_PBE0's_value_kJ_per_mol": 4.9}, "barrier": {"path": "One step, in the reactant's spin, in which a hydrogen moves from the centre to the ligand, which leaves. No other mechanism was searched, and one may be faster.", "search": "It's the lowest found in 16 tries with the learned potential OrbMol-v2, refined in PBE0-D3(BJ). It was followed downhill to both sides in PBE0-D3(BJ) too.", "check_against_measurements": "This reaction counts as unchecked, as the check had too few cases like it. A check on 9 measured activation energies (of β-hydride elimination from alkyls of B, Al and Ga, and of the decay of SiH4, Si2H6 and GeH4) missed its marks, as only 5 gave a saddle in PBE0. With ωB97M-V added for such saddles, 9 of the same cases give one, and ωB97M-V is off by a mean of 10 kJ/mol (6.3%), and most on Si2H6, whose saddle lies under its products. Its changes between like molecules are 83% off, and too few are clear for a verdict.", "from_the_separate_reactants_to_the_saddle_without_tunnelling": {"enthalpy_at_298_K_kJ_per_mol": {"ωB97M-V": 329.1, "PBE0-D3(BJ)": 314.1, "r²SCAN-D4": 310.8, "ωB97M(2)": 335.8, "CCSD(T)": 335.2}, "agreement": "The 5 values agree on its sign. They span 25 kJ/mol, or 8% of ωB97M-V's.", "its_parts_kJ_per_mol": {"ωB97M-V electronic energy": 341.1, "spin–orbit shift": 0.0, "PBE0-D3(BJ) zero-point energy": -11.3, "heating to 298 K": -0.8}, "PBE0-D3(BJ)_entropy_at_298_K_J_per_mol_K": 2, "ωB97M-V_Gibbs_energy_at_1_bar_kJ_per_mol": {"298 K": 328, "500 K": 327, "700 K": 325}, "D3(BJ)_dispersion's_part_of_PBE0's_value_kJ_per_mol": -0.1}, "saddle_in_PBE0-D3(BJ)": {"imaginary_wavenumber_cm⁻¹": 1146, "breaking": [{"bond": "Si–H", "length_Å": 1.688, "order": 0.47}, {"bond": "Si–N", "length_Å": 1.986, "order": 0.59}], "forming": [{"bond": "N–H", "length_Å": 1.222, "order": 0.44}], "moving_hydrogen's_intrinsic_charge_e": 0.25, "centre's_intrinsic_charge_e": 0.3, "atoms_Å": "Si 0.000 0.000 0.000; H -1.227 -1.020 0.552; H 0.730 0.776 1.046; H 1.069 -0.532 -0.903; O -0.336 -3.990 0.906; C -0.315 -2.834 0.983; N -0.317 -1.622 1.102"}}, "rates": {"method": "Transition-state theory for this one path, with no tunnelling or recrossing. It's capped where the step or its reverse would outrun the collisions of hard spheres 5 Å across. It's the forward rate alone, in the high-pressure limit, so a small molecule at a reactor's pressure can be far slower, and a surface far faster. The rates aren't checked against measurements, and an error of 10 kJ/mol changes one 8-fold at 300 °C. The methods share their entropies, whose error can be tenfold too, and isn't in the spread.", "200 °C": {"log10_of_the_rate_per_s": {"ωB97M-V": -23.1, "PBE0-D3(BJ)": -21.5, "r²SCAN-D4": -21.1, "ωB97M(2)": -23.9, "CCSD(T)": -23.8}, "spread_across_methods_in_powers_of_ten": 2.8, "in_ωB97M-V": {"set_by": "the saddle", "ΔH_kJ_per_mol": 329, "log10_of_the_prefactor_of_exp(−ΔH/RT)_per_s": 13.2}}, "300 °C": {"log10_of_the_rate_per_s": {"ωB97M-V": -16.6, "PBE0-D3(BJ)": -15.3, "r²SCAN-D4": -15.0, "ωB97M(2)": -17.3, "CCSD(T)": -17.2}, "spread_across_methods_in_powers_of_ten": 2.3, "in_ωB97M-V": {"set_by": "the saddle", "ΔH_kJ_per_mol": 329, "log10_of_the_prefactor_of_exp(−ΔH/RT)_per_s": 13.3}}, "400 °C": {"log10_of_the_rate_per_s": {"ωB97M-V": -12.1, "PBE0-D3(BJ)": -10.9, "r²SCAN-D4": -10.7, "ωB97M(2)": -12.6, "CCSD(T)": -12.6}, "spread_across_methods_in_powers_of_ten": 1.9, "in_ωB97M-V": {"set_by": "the saddle", "ΔH_kJ_per_mol": 329, "log10_of_the_prefactor_of_exp(−ΔH/RT)_per_s": 13.4}}}, "species": [{"species": "SiH3(NCO)", "name": "(isocyanato)silane", "formula": "CH3NOSi", "spin": "singlet", "starts_relaxed": {"by the learned potential": 24, "by DFT, until clearly higher": 3}, "in_PBE0-D3(BJ)": {"bonds_to_the_centre": [{"ligand": "H", "count": 3, "distances_Å": {"Si–H": 1.48}, "bond_order": 0.94, "relaxed_force_constant_N_per_m": 285, "ligand's_intrinsic_charge_e": -0.12}, {"ligand": "NCO", "count": 1, "distances_Å": {"Si–N": 1.706}, "bond_order": 0.82, "relaxed_force_constant_N_per_m": 365, "ligand's_intrinsic_charge_e": -0.45}], "angles_degrees": {"H–Si–H": [110], "H–Si–N": [108, 109]}, "centre's_charge_e": {"intrinsic": 0.83, "Bader": 2.85}, "dipole_moment_D": 2.12, "highest_filled_level_eV": -8.72, "orbital_gap_eV": 8.35, "zero_point_energy_kJ_per_mol": 100.9, "entropy_at_298_K_J_per_mol_K": 304, "strongest_harmonic_infrared_bands_[cm⁻¹,km/mol]": [[947, 111], [956, 333], [2242, 243], [2249, 111], [2431, 1579]], "atoms_Å": "Si 0.000 0.000 0.000; H -1.338 0.630 -0.062; H 0.868 0.742 0.942; H 0.614 -0.024 -1.348; O -0.094 -3.871 1.185; C -0.127 -2.750 0.871; N -0.182 -1.602 0.560"}}, {"species": "SiH2", "name": "silylene", "formula": "H2Si", "spin": "singlet", "spins_tried": ["singlet", "triplet"], "starts_relaxed": {"by the learned potential": 14, "by DFT, until clearly higher": 6}, "in_PBE0-D3(BJ)": {"bonds_to_the_centre": [{"ligand": "H", "count": 2, "distances_Å": {"Si–H": 1.525}, "bond_order": 0.98, "relaxed_force_constant_N_per_m": 239, "ligand's_intrinsic_charge_e": -0.12}], "angles_degrees": {"H–Si–H": [91]}, "centre's_charge_e": {"intrinsic": 0.23, "Bader": 1.36}, "dipole_moment_D": 0.16, "highest_filled_level_eV": -6.89, "orbital_gap_eV": 3.77, "zero_point_energy_kJ_per_mol": 30.5, "entropy_at_298_K_J_per_mol_K": 208, "strongest_harmonic_infrared_bands_[cm⁻¹,km/mol]": [[1009, 74], [2042, 479]], "atoms_Å": "Si 0.000 0.000 0.000; H -1.239 -0.856 0.246; H 0.580 -1.053 -0.939"}}, {"species": "HNCO", "name": "isocyanic acid", "formula": "CHNO", "smiles": "N=C=O", "spin": "singlet"}], "run_times": ["search over shapes, conformers and spins, with the learned potential OrbMol-v2, 3 runs (3 to 7 atoms): 11 to 25 s each on 4 vCPUs (AMD EPYC).", "PBE0-D3(BJ) relaxations and vibrations, in the DFT code, 3 runs (3 to 7 atoms): 23 to 76 s each on 4 vCPUs (AMD EPYC, Intel Xeon).", "single points in four functionals, with PBE0's charges and bond orders, in the DFT code, 4 runs (3 to 7 atoms): 11 to 42 s each on 4 vCPUs (AMD EPYC).", "CCSD(T) in a triple-zeta basis, and MP2 in a quadruple-zeta one, in the DFT code, 2 runs (7 atoms): 18 s each on 8 vCPUs (AMD EPYC).", "CCSD(T) in a triple-zeta basis, and MP2 in a quadruple-zeta one, in the DFT code, 2 runs (3 to 4 atoms): 5 to 8 s each on 4 vCPUs (AMD EPYC).", "search for the saddle point, with the learned potential OrbMol-v2 (7 atoms): 77 s on 4 vCPUs (AMD EPYC).", "PBE0-D3(BJ) saddle search and vibrations, in the DFT code (7 atoms): 107 s on 4 vCPUs (AMD EPYC)."]}